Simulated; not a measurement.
{"formula": "Sc2TaB6", "space_group": "P6/mmm", "property": "optical response and colour of a metal", "method": {"name": "r²SCAN", "program": "dft", "known_error": "In our tests on 21 metals, its reflectance near 633 nm missed the measured one by 4 percentage points in the median, but by 19 to 28 in copper, TiN and AuAl₂, and in an earlier test by 38 in VN."}, "notes": ["The spectrum is that of independent particles, without local fields or spin–orbit coupling. The free electrons' damping isn't calculated, but taken as 0.1 eV. The transitions between bands are smeared by 0.1 eV, and their lifetimes, which would smooth peaks and dips, are left out.", "A reflectance is a flat surface's at normal incidence, and the colour is that of its mirror reflection in daylight. They and ε are means over polarisations. The film is free-standing and has that mean ε, and the sunlight is AM1.5G. The sphere is far smaller than the wavelength, and a value for a range is a mean over photon energy.", "The lowest plasmon is taken as the first energy at which ε₁ rises through zero with an ε₂ under 2, or under 5 if that zero is sharp. The strongest peak of energy loss can lie far higher. Over 8 eV ε₁ often grazes zero, so the plasmon can be many eV wide, and another zero could have counted. Its energy hasn't been tested against measurement."], "structure": {"cell": {"a": 5.385, "c": 3.422}, "sites": [["Sc", "2c", "1/3", "2/3", 0], ["Ta", "1a", 0, 0, 0], ["B", "6k", 0.3306, 0, 0.5]], "relaxed_in": "r²SCAN", "starting_structure": "a calculated one from the Alexandria database"}, "values": {"unscreened_plasma_energy_of_free_electrons_eV": 5.08, "polarisation_of_plasmon_and_onset": "none, as they are those of the mean ε", "lowest_plasmon_eV": 21.42, "interband_onset_eV": null, "reflectance_percent": {"450 nm": 48, "550 nm": 47, "633 nm": 46, "650 nm": 45}, "permittivity_at_633_nm": {"ε1": 8.1, "ε2": 17}, "interband_ε2": {"0.5 eV": 8.3, "0.75 eV": 5.3, "1 eV": 6.8, "1.25 eV": 11, "1.5 eV": 15, "2 eV": 16, "3 eV": 15, "5 eV": 7.5}, "colour_CIELAB": {"L*": 74, "a*": -2, "b*": -1, "C*": 2}, "sunlight_absorbed_by_an_opaque_piece_percent": 50, "daylight_through_a_10_nm_film_percent": 25, "width_of_hyperbolic_range_eV": 0.0, "absorption_of_a_small_sphere_in_water_um2_per_um3": {"400 to 700 nm": 13, "700 to 1350 nm": 7.6}, "mean_interband_ε2_from_800_to_2500_nm": 8.7}, "ground_state": {"method": "r²SCAN", "program": "dft", "energy_above_hull_meV_per_atom": 0, "magnetic_order": "none"}, "notes_on_the_results": {"notes": ["The mean ε₁ first rises through zero at 1.07 eV, but with an ε₂ of 9.9 that is too damped to count as a plasmon. The lowest zero that is sharp, or has little loss, is the plasmon at 21.42 eV.", "Up to 8 eV, the mean ε₂ of the transitions between bands has a local peak of 19 at 2.4 eV. It is already over 1 at 0.3 eV, the lowest energy that is looked at, so no onset is given. A clear window, in which it stays under 1 just above the plasmon, is looked for only where the plasmon lies under 5 eV.", "At 633 nm, depending on the polarisation, it reflects 47% across c and 43% along c, a contrast of 3 points by the unrounded values.", "Between 0.5 and 5 eV, a small sphere of it in water absorbs with its most prominent peak at 1.01 eV, where its cross-section for each volume is 11 μm² per μm³ and ε is −4.1 + 9.5i for the polarisation that absorbs most. By 5 eV that cross-section has risen further, to 49. The sphere's plasmon needs ε₁ near −3.5 and a small ε₂.", "From 5.98 eV to 6.67 eV, ε₁ is negative for one polarisation and positive for another, and that is the widest of several such stretches. But to count as hyperbolic it has to be larger in size than ε₂ in both, and no such range is 0.05 eV wide. Within that stretch it comes nearest at 6.24 eV, where ε is 1.3 + 7.4i across c and −0.82 + 8.5i along c."]}, "run_times": {"this_property": ["r²SCAN single point with independent-particle optics (9 atoms, 832 k-points, 46 empty bands, k·p interpolation between the k-points): 4.0 min on 4 vCPUs (AMD EPYC)."]}}